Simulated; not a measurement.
{"formula": "Ca2MgNi4Ge3", "space_group": "P-4m2", "property": "electric field gradients and quadrupole couplings", "method": {"name": "r²SCAN", "program": "our DFT code", "known_error": "In our tests on 74 crystals, 83 quadrupole couplings of various elements lay typically 10% from the measured ones, and within 25% four times in five, though small ones can be far off."}, "notes": ["The gradients are for atoms at rest. Vzz is the tensor's principal value of largest size. A coupling is the size of eQVzz/h, for the isotope's tabulated quadrupole moment Q (Stone, IAEA, INDC(NDS)-0833, 2021). A site's number counts its element's sites in the structure's order."], "caution": "Some of these results are doubtful; see the notes after them.", "structure": {"cell": {"a": 4.082, "c": 9.935}, "sites": [["Ca", "2g", 0, 0.5, 0.2601], ["Mg", "1a", 0, 0, 0], ["Ni", "1c", 0.5, 0.5, 0.5], ["Ni", "1d", 0, 0, 0.5], ["Ni", "2g", 0, 0.5, 0.8574], ["Ge", "1b", 0.5, 0.5, 0], ["Ge", "2g", 0, 0.5, 0.6215]], "relaxed_in": "r²SCAN", "starting_structure": "a calculated one from the Alexandria database"}, "values": {"sites": {"Ca": {"Vzz_1e21_V_per_m2": 1.1, "asymmetry": 0.23, "isotope": "43Ca", "quadrupole_coupling_size_MHz": 1.09, "highest_NQR_line_MHz": 0.232}, "Mg": {"Vzz_1e21_V_per_m2": 0.46, "asymmetry": 0.0, "Vzz_axis": "along c", "isotope": "25Mg", "quadrupole_coupling_size_MHz": 2.19, "highest_NQR_line_MHz": 0.658}, "Ni1": {"Vzz_1e21_V_per_m2": 0.56, "asymmetry": 0.0, "isotope": "61Ni", "quadrupole_coupling_size_MHz": 2.21, "highest_NQR_line_MHz": 1.11}, "Ni2": {"Vzz_1e21_V_per_m2": 0.84, "asymmetry": 0.0, "isotope": "61Ni", "quadrupole_coupling_size_MHz": 3.3, "highest_NQR_line_MHz": 1.65}, "Ni3": {"Vzz_1e21_V_per_m2": 3.06, "asymmetry": 0.76, "isotope": "61Ni", "quadrupole_coupling_size_MHz": 12.0, "highest_NQR_line_MHz": 6.55}, "Ge1": {"Vzz_1e21_V_per_m2": -1.92, "asymmetry": 0.0, "isotope": "73Ge", "quadrupole_coupling_size_MHz": 9.11, "highest_NQR_line_MHz": 1.52}, "Ge2": {"Vzz_1e21_V_per_m2": -1.11, "asymmetry": 0.66, "isotope": "73Ge", "quadrupole_coupling_size_MHz": 5.26, "highest_NQR_line_MHz": 0.845}}}, "ground_state": {"method": "r²SCAN", "program": "our DFT code", "energy_above_hull_meV_per_atom": 52, "magnetic_order": "none"}, "repeats": [{"of": "a calculation of field gradients", "report": ["Electric field gradients at Mg, by VASP in r²SCAN, for the crystal at rest. Vzz is the tensor's principal value of largest size, in 10²¹ V/m², and η its asymmetry. C_Q is the size of eQVzz/h, for ²⁵Mg, which has spin 5/2 and Q = +199 mb. Every atom is held where it was in our DFT code's calculation of the field gradients.", "Mg: Vzz = +0.46 along c and η = 0, so ²⁵Mg has C_Q = 2.22 MHz and its highest NQR line at 0.666 MHz.", "Vzz at other sites: Ca +1.09, Ni1 +0.46, Ni2 +0.71, Ni3 +2.97, Ge1 −1.74, Ge2 −0.99.", "In our tests in r²SCAN, gradients of under 10²¹ V/m² differed between the two codes by 0.09 × 10²¹ or more at one site in ten.", "The number of sites follows from the structure, which the repeat holds, so it isn't checked."]}], "notes_on_the_results": {"notes": ["The gradient at Ni1, Ni2 and Ni3 is less sure than the known error says. In our repeats of gradients over 0.3 × 10²¹ V/m² that passed our other checks, our DFT code's and VASP's sizes differed by over a quarter at 17 of 48 sites of Ni and 12 of 44 of Ir, against 4% of all others.", "At Ca, Ni1, Ni2, Ni3, Ge1 and Ge2, a coarser mesh of k-points may change the gradient by up to a quarter, or by 0.04 × 10²¹ V/m² where it is small."]}, "run_times": {"this_property": ["Our DFT code, r²SCAN single point with electric field gradients (10 atoms, 2,352 k-points): 36 s on 16 vCPUs (AMD EPYC).", "Our DFT code, r²SCAN single point with electric field gradients (10 atoms, 1,152 k-points): 79 s on 4 vCPUs (AMD EPYC).", "Together these used 15 vCPU-minutes."]}}